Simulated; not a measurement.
{"formula": "Cu3Te4", "space_group": "C2/m", "property": "relaxed structure and formation energy", "method": {"name": "r²SCAN", "program": "dft", "known_error": "On compounds other than oxides and halides in our tests, it missed measured formation enthalpies by 0.06 eV per atom and volumes by 1.6% on average. Its competing phases and elements may have used any of our builds. Put on one zero, their energies agreed within 0.13 meV per atom in nine of ten, but about one magnetic run in fifty ended in another state."}, "notes": ["The values with spin–orbit coupling rest on a further run, with no atom moved. All the others leave it out.", "The hull is built from a list of measured and predicted phases of these elements, in the same method. Most of those were relaxed by a learned potential and then loosely by DFT, which in a few left the potential's cell as it was.", "In our tests the cohesive energies of 22 transition metals missed by 0.4 eV per atom on average, and a compound carries its elements' errors in proportion.", "The states at the Fermi level are averaged over about 0.1 eV.", "A label such as Cu1 counts that element's sites, in the structure's order.", "The formation energy is relative to fcc Cu and trigonal Te."], "caution": "Some of these results are doubtful; see the notes after them.", "structure": {"cell": {"a": 16.442, "b": 3.963, "c": 5.846, "beta": 108.26}, "sites": [["Cu", "2a", 0, 0, 0], ["Cu", "4i", 0.2994, 0, 1.0201], ["Te", "4i", 0.1964, 0, 0.2692], ["Te", "4i", 0.4609, 0, 0.238]], "relaxed_in": "r²SCAN", "before_relaxation": {"source": "a calculated one from the Alexandria database", "space_group": "C2/m", "cell": {"a": 15.982, "b": 4.153, "c": 5.249, "beta": 97.66}, "sites": [["Cu", "2a", 0, 0, 0], ["Cu", "4i", 0.2872, 0, 0.9605], ["Te", "4i", 0.1655, 0, 0.2675], ["Te", "4i", 0.4446, 0, 0.2623]]}}, "values": {"formation_energy_eV_per_atom": -0.006, "energy_above_hull_meV_per_atom": 72, "cohesive_energy_eV_per_atom": 2.97, "band_gap_eV": 0.0, "states_at_fermi_level_per_eV_per_atom": 0.52, "unenhanced_sommerfeld_coefficient_mJ_per_K2_per_mol_of_atoms": 1.22, "density_g_per_cm3": 6.44, "volume_Å3_per_atom": 25.84, "magnetic_order": "none", "formation_energy_with_spin_orbit_eV_per_atom": -0.005, "band_gap_with_spin_orbit_eV": 0.0, "states_at_fermi_level_with_spin_orbit_per_eV_per_atom": 0.52, "dimensions_of_bonding": 3, "is_polar": false, "nearest_neighbours_Å": {"Cu–Cu": 2.53, "Cu–Te": 2.56}, "neighbours": {"Cu1": "6 Te (4 at 2.61 and 2 at 3.12 Å) [CuTe₆ octahedron, uneven bonds, angles 81 to 99°]", "Cu2": "2 Cu at 2.53 Å and 4 Te (2 at 2.56 and 2 at 2.62 Å) [CuTe₄, with angles of 95, 98, 119 and 122°]", "Te1": "4 Cu (1 at 2.56, 2 at 2.62 and 1 at 3.12 Å)", "Te2": "3 Cu (1 at 2.56 and 2 at 2.61 Å) and 1 Te at 2.93 Å"}, "lowest_mixture_of_other_formulas": [{"formula": "CuTe", "space_group": "C2/m", "share_of_atoms": 0.857, "formation_energy_eV_per_atom": -0.091, "structure_is_from": "our own calculations"}, {"formula": "Te", "share_of_atoms": 0.143}], "energy_above_that_mixture_meV_per_atom": 72}, "notes_on_the_results": {"notes": ["DFT reaches this structure both by itself and after a learned potential has taken the relaxation's first steps. No distortion of lower symmetry was looked for, except any that an order of spins or orbitals brings, so the crystal may be unstable against one.", "The crystal's relaxation moved far from the starting structure.", "Through its 6 Te, Cu1 shares edges with 6 Cu, and corners with 2 Cu (Cu–Te–Cu 119°). Through its 4 Te, Cu2 shares edges with 4 Cu, and corners with 3 Cu (Cu–Te–Cu 98 to 119°).", "Another structure of this formula, one from Alexandria in space group C2/m too but with its atoms arranged differently, lies 16 meV per atom below the crystal. That structure has a formation energy of −0.022 eV per atom and 25.6 Å³ per atom, and is listed with 7 atoms in its primitive cell. On its own mesh of k-points, that structure's gap is zero in r²SCAN.", "The CuTe in the mixture lies 12 meV per atom below a measured form, which is in space group Pmmn (COD 1526237).", "No lower state came from starting with parallel or opposed spins."]}, "run_times": {"relaxation_and_ground_state": ["The learned potential PET-MAD, first guess at the structure, which DFT may not use (7 atoms): 19 s on 4 vCPUs (AMD EPYC).", "r²SCAN single point, 10 runs (7 atoms): from 19 s (64 k-points, spin-polarised) to 52 s (200 k-points, spin-polarised, light settings) on 4 vCPUs (Intel Xeon), summing to 4.7 min.", "r²SCAN single point, 4 runs: from 11 s to 17 s (both of those: 14 atoms, 120 k-points, spin-polarised, light settings) on 16 vCPUs (Intel Xeon), summing to 55 s.", "r²SCAN relaxation, 3 runs (7 atoms): from 29 s (225 k-points, 9 steps) to 34 s (225 k-points, 7 steps) on 16 vCPUs (Intel Xeon), summing to 95 s.", "r²SCAN relaxation (7 atoms, 100 k-points, 5 steps): 21 s on 4 vCPUs (Intel Xeon).", "r²SCAN single point with band energies (7 atoms, 240 k-points, bands at 372 k-points): 20 s on 16 vCPUs (Intel Xeon).", "r²SCAN single point with density of states (7 atoms, 135 k-points, 1,080-point k-mesh for the density of states): 5 s on 16 vCPUs (AMD EPYC).", "r²SCAN+SOC single point with density of states (7 atoms, 135 k-points, 1,080-point k-mesh for the density of states): 53 s on 16 vCPUs (Intel Xeon).", "Together these used 82 vCPU-minutes."]}}